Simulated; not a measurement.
{"material": "amorphous SiO₂/largely crystalline HfO₂ with an oxide layer of 50% Ga and 50% Sn", "family": "dipole layers between amorphous silica and largely crystalline hafnia", "design": {"dopant": "Sn", "codopant": "Ga", "share": 50}, "added_cations_1e14_per_cm2": {"Ga": 3.63, "Sn": 3.63}, "method": "Learned potentials made this structure. NEP89 quenched the two films, and PET-MAD relaxed them, and then, with every mass set to 25 u, melted the middle of the stack at 5000 K, held it at 3200 K for 4.5 ps, cooled it to 1400 K in 9 ps and then to 100 K, and relaxed it. r²SCAN at 500 eV (PAW, Γ point, dipole correction) then relaxed it for up to 12 steps, towards 0.12 eV/Å. Atoms tagged 0 stayed where the potentials put them, and those tagged 2 moved as one body. The undoped stacks' and crystalline oxides' values were calculated beforehand in the DFT code, with the same PAW files. A threshold shift is the vacuum step of a blank, which is the same stack with a layer of HfO₂, less this stack's.", "check_against_measurements": "This method missed its check: for six elements, differences between mean shifts were 0.32 V off, where 0.25 was allowed and predicting no change gives 0.44. That supports a large change's direction, and not its size. The other quantities are unchecked. No measured shift was compared for Ga. No measured shift was compared for Sn.", "limits": "There is no silicon channel, gate metal or fixed charge, and the layer was put at the interface by hand. The potentials have no explicit long-range electrostatics. PET-MAD's energies favour large dipoles more than r²SCAN's do, so it probably exaggerates differences between layers. The slab's free faces can set its gap. The melt's height is fixed by an assumed volume for each oxide, which the added thickness mostly repeats.", "note": "This is one small glass. Its step scatters from glass to glass by 0.6 to 1.2 V, depending on the layer, so only the mean of many is a prediction. A state's shares are as the DFT code divides it among the atoms, and another division would give other shares.", "zero_of_the_shifts": "The blank only adds HfO₂ to HfO₂, which should shift nothing, yet its vacuum step lies 0.26 ± 0.05 V from that of the stack with no layer, for an unknown cause. So the zero of these shifts is unsure by about that much, and those from the blank were mostly more negative than the measured ones.", "threshold_shift_of_all_cells_V": {"mean": 0.035, "standard_error": 0.071, "cells": 122, "mean_from_the_stack_with_no_layer": 0.296}, "r2SCAN": {"vacuum_step_hafnia_less_silica_eV": -1.899, "slab_gap_eV": 2.873, "highest_filled_state_shares": {"O": 0.96, "Si": 0.02, "Hf": 0.01, "Sn": 0.0, "Ga": 0.0}, "lowest_empty_state_shares": {"O": 0.55, "Si": 0.01, "Hf": 0.09, "Sn": 0.29, "Ga": 0.06}, "threshold_shift_V": 0.471, "largest_force_left_eV_per_angstrom": 0.117, "dopants": {"Ga": {"effective_coordination_number": 4.24, "oxygen_bond_angstrom": 1.893, "share_of_its_oxygens_on_Si": 0.0, "share_of_its_oxygens_on_Hf": 0.93}, "Sn": {"effective_coordination_number": 4.87, "oxygen_bond_angstrom": 2.035, "share_of_its_oxygens_on_Si": 0.26, "share_of_its_oxygens_on_Hf": 0.84}}, "Si_O_Si_bridges": 43, "oxygens_on_one_Si": 10, "O_O_bonds": 0}, "structure_from_the_learned_potentials": {"cell_angstrom": [10.5, 10.5, 29.0], "elements": "O Si Si Si O O O Si O O O Si Si O Si O Si Si Si O Si O O Si O O O Si Si O O O O O Si O O Si O O Si O O O O Si O O Si O O O O Si O Si O O O Si Si O O Si O O O O O O O O O O O O O O O Hf O O O Hf O O O Hf O O Hf O Hf O O O O Hf O O O Hf O O Hf O O Hf Hf Hf O O O Hf O Hf O O O O O Hf Hf Hf Hf O O O Hf Hf O O Hf O O O Hf Hf Hf O Hf O O O O Sn Ga Ga O O O O Sn O O O Ga O O O O Sn O Sn O Ga", "tags": "0011110000011011100100011010011000111010011111001101010011111000110111101221211111121212122121112112222112212112212122121212211112221222112122211111111111111111111111", "positions_angstrom": [[3.377, 3.662, 5.912], [4.443, 4.417, 6.895], [7.275, 6.765, 9.008], [5.684, 1.382, 14.212], [7.042, 7.295, 12.78], [9.96, 6.652, 12.071], [4.053, 10.207, 8.36], [3.452, 9.07, 7.357], [10.32, 10.194, 5.725], [0.429, 7.787, 7.008], [9.6, 4.135, 7.223], [3.787, 9.993, 12.545], [4.92, 0.115, 9.633], [0.727, 4.237, 5.268], [3.529, 6.877, 12.708], [2.34, 0.068, 12.759], [0.676, 7.564, 11.461], [1.226, 7.245, 8.357], [0.24, 4.218, 8.342], [0.093, 4.099, 14.436], [5.361, 7.169, 6.84], [0.87, 9.965, 8.18], [9.397, 2.346, 5.234], [7.972, 0.874, 12.453], [0.763, 1.264, 10.037], [4.699, 8.564, 6.453], [7.242, 2.141, 11.669], [9.644, 3.925, 5.636], [10.428, 0.563, 8.855], [4.748, 0.309, 13.517], [9.062, 10.475, 9.439], [4.219, 6.012, 6.773], [7.773, 5.666, 7.867], [6.551, 6.678, 5.848], [1.079, 2.741, 10.625], [5.102, 3.711, 10.99], [10.496, 3.7, 9.84], [0.819, 9.331, 6.68], [6.184, 9.251, 17.936], [2.749, 7.837, 8.195], [1.814, 3.294, 6.114], [8.111, 8.081, 9.519], [4.616, 7.52, 16.563], [3.986, 8.431, 13.127], [5.448, 2.82, 13.52], [1.186, 3.159, 13.745], [6.019, 4.172, 6.503], [0.948, 5.666, 8.453], [7.829, 9.628, 10.003], [6.43, 10.121, 9.368], [9.992, 1.498, 7.602], [0.461, 9.009, 12.08], [1.41, 1.772, 5.704], [4.144, 3.142, 9.808], [2.364, 9.515, 6.229], [7.235, 5.285, 6.358], [1.488, 5.581, 20.003], [4.82, 1.708, 9.58], [0.709, 7.69, 9.841], [6.178, 3.293, 12.132], [6.409, 6.094, 11.862], [4.112, 3.984, 8.42], [5.928, 7.349, 8.368], [10.37, 1.303, 6.02], [6.952, 5.97, 10.355], [3.715, 6.253, 14.215], [1.483, 3.366, 7.712], [7.71, 9.986, 11.596], [4.324, 10.013, 11.015], [6.876, 4.695, 12.524], [2.626, 3.102, 10.339], [8.346, 4.826, 5.241], [8.679, 0.997, 20.033], [3.378, 5.373, 21.948], [10.376, 0.122, 21.945], [8.169, 3.861, 16.751], [6.876, 7.9, 21.758], [4.977, 4.115, 16.499], [5.136, 8.95, 20.024], [5.004, 7.49, 18.515], [5.236, 6.065, 20.206], [1.643, 0.236, 20.252], [6.579, 9.09, 15.023], [10.378, 3.899, 23.334], [2.972, 3.049, 18.887], [8.626, 2.605, 23.705], [8.437, 9.021, 19.675], [1.627, 1.235, 22.228], [1.666, 5.62, 16.439], [5.126, 7.857, 23.713], [3.378, 3.897, 23.331], [6.884, 1.266, 18.12], [5.129, 1.234, 22.228], [0.845, 2.881, 12.191], [8.68, 8.366, 17.037], [0.075, 2.898, 17.08], [3.376, 2.646, 21.744], [4.46, 2.346, 17.736], [2.943, 2.724, 16.339], [1.631, 5.045, 23.765], [3.377, 0.119, 21.942], [8.627, 6.491, 22.245], [1.626, 2.605, 23.698], [6.711, 6.018, 18.112], [0.492, 10.403, 13.517], [8.627, 10.302, 23.762], [10.378, 5.375, 21.952], [6.751, 10.257, 19.646], [10.376, 9.154, 23.34], [3.446, 10.134, 19.604], [0.892, 10.105, 15.72], [5.127, 2.604, 23.7], [10.37, 2.65, 21.747], [1.434, 1.397, 16.667], [5.128, 5.044, 23.763], [10.274, 10.037, 19.787], [10.368, 7.901, 21.759], [8.624, 7.858, 23.72], [9.519, 9.036, 14.292], [6.876, 2.648, 21.745], [8.654, 6.268, 20.099], [8.626, 1.238, 22.23], [6.953, 4.863, 19.731], [5.129, 6.486, 22.241], [6.878, 3.897, 23.333], [0.014, 0.692, 18.187], [5.01, 0.974, 20.03], [9.534, 0.988, 12.733], [5.426, 7.547, 14.84], [3.377, 9.153, 23.337], [6.879, 5.373, 21.95], [1.628, 10.3, 23.759], [10.028, 4.78, 16.176], [5.126, 10.3, 23.76], [1.624, 7.858, 23.712], [8.629, 5.046, 23.766], [8.887, 2.075, 18.052], [3.608, 4.557, 19.857], [6.877, 9.152, 23.339], [0.368, 8.261, 18.857], [1.627, 6.487, 22.242], [6.878, 0.12, 21.945], [3.375, 7.898, 21.756], [5.439, 3.661, 19.195], [5.524, 1.326, 15.839], [6.872, 10.367, 16.452], [6.672, 4.947, 16.504], [9.067, 7.547, 18.617], [4.792, 6.352, 11.829], [3.54, 5.846, 18.365], [2.636, 3.859, 13.844], [7.216, 0.926, 13.901], [1.707, 6.786, 18.217], [3.224, 0.632, 17.82], [8.782, 3.747, 19.437], [1.116, 1.739, 14.573], [9.706, 9.491, 16.122], [6.561, 6.026, 15.094], [8.705, 0.616, 16.377], [2.126, 6.878, 11.949], [3.047, 8.314, 18.678], [3.24, 4.651, 15.547], [9.265, 6.28, 15.211], [8.876, 7.279, 13.613], [10.2, 5.895, 18.051], [10.132, 5.033, 19.786]]}, "structure_after_r2SCAN": {"cell_angstrom": [10.5, 10.5, 29.0], "elements": "O Si Si Si O O O Si O O O Si Si O Si O Si Si Si O Si O O Si O O O Si Si O O O O O Si O O Si O O Si O O O O Si O O Si O O O O Si O Si O O O Si Si O O Si O O O O O O O O O O O O O O O Hf O O O Hf O O O Hf O O Hf O Hf O O O O Hf O O O Hf O O Hf O O Hf Hf Hf O O O Hf O Hf O O O O O Hf Hf Hf Hf O O O Hf Hf O O Hf O O O Hf Hf Hf O Hf O O O O Sn Ga Ga O O O O Sn O O O Ga O O O O Sn O Sn O Ga", "tags": "0011110000011011100100011010011000111010011111001101010011111000110111101221211111121212122121112112222112212112212122121212211112221222112122211111111111111111111111", "positions_angstrom": [[3.377, 3.662, 5.912], [4.443, 4.417, 6.895], [7.276, 6.76, 9.001], [5.658, 1.337, 14.12], [7.038, 7.268, 12.727], [9.919, 6.621, 12.008], [4.053, 10.207, 8.36], [3.452, 9.07, 7.357], [10.32, 10.194, 5.725], [0.429, 7.787, 7.008], [9.6, 4.135, 7.223], [3.773, 9.941, 12.475], [4.929, 0.101, 9.62], [0.727, 4.237, 5.268], [3.5, 6.787, 12.653], [2.368, 0.121, 12.7], [0.694, 7.475, 11.44], [1.226, 7.245, 8.357], [0.24, 4.218, 8.342], [0.047, 4.073, 14.339], [5.361, 7.169, 6.84], [0.87, 9.965, 8.18], [9.397, 2.346, 5.234], [7.982, 0.837, 12.419], [0.801, 1.259, 10.007], [4.699, 8.564, 6.453], [7.252, 2.093, 11.616], [9.644, 3.925, 5.636], [10.428, 0.563, 8.855], [4.802, 0.188, 13.438], [9.074, 10.48, 9.467], [4.219, 6.012, 6.773], [7.773, 5.666, 7.867], [6.551, 6.678, 5.848], [1.093, 2.735, 10.594], [5.149, 3.726, 10.931], [10.492, 3.688, 9.833], [0.819, 9.331, 6.68], [6.139, 9.281, 17.803], [2.749, 7.837, 8.195], [1.814, 3.294, 6.114], [8.111, 8.079, 9.503], [4.594, 7.564, 16.419], [3.894, 8.369, 13.043], [5.397, 2.757, 13.409], [1.172, 3.146, 13.688], [6.019, 4.172, 6.503], [0.948, 5.666, 8.453], [7.831, 9.62, 9.989], [6.448, 10.145, 9.35], [9.992, 1.498, 7.602], [0.604, 8.884, 12.168], [1.41, 1.772, 5.704], [4.144, 3.144, 9.8], [2.364, 9.515, 6.229], [7.235, 5.285, 6.358], [1.439, 5.639, 19.869], [4.785, 1.688, 9.618], [0.702, 7.699, 9.834], [6.198, 3.258, 12.071], [6.425, 6.037, 11.841], [4.112, 3.984, 8.42], [5.928, 7.349, 8.368], [10.37, 1.303, 6.02], [6.967, 5.947, 10.336], [3.682, 6.212, 14.175], [1.483, 3.366, 7.712], [7.705, 9.935, 11.592], [4.335, 9.929, 10.964], [6.916, 4.64, 12.496], [2.633, 3.14, 10.346], [8.346, 4.826, 5.241], [8.637, 1.045, 19.9], [3.326, 5.465, 21.796], [10.325, 0.214, 21.792], [8.151, 3.851, 16.647], [6.825, 7.992, 21.605], [4.975, 4.08, 16.42], [5.102, 8.98, 19.887], [4.97, 7.521, 18.357], [5.181, 6.121, 20.06], [1.594, 0.24, 20.128], [6.626, 9.039, 14.916], [10.326, 3.991, 23.181], [2.95, 3.066, 18.789], [8.574, 2.697, 23.553], [8.385, 9.066, 19.527], [1.576, 1.328, 22.075], [1.619, 5.626, 16.32], [5.075, 7.95, 23.561], [3.326, 3.99, 23.178], [6.839, 1.298, 17.982], [5.077, 1.327, 22.075], [0.837, 2.823, 12.154], [8.628, 8.376, 16.907], [0.066, 2.923, 17.002], [3.324, 2.739, 21.592], [4.466, 2.328, 17.67], [2.933, 2.727, 16.27], [1.579, 5.138, 23.612], [3.326, 0.212, 21.789], [8.576, 6.583, 22.092], [1.575, 2.697, 23.546], [6.673, 6.034, 17.98], [0.526, 10.395, 13.474], [8.576, 10.394, 23.609], [10.326, 5.467, 21.8], [6.705, 10.293, 19.503], [10.325, 9.247, 23.188], [3.396, 10.14, 19.489], [0.898, 10.082, 15.656], [5.076, 2.696, 23.547], [10.318, 2.742, 21.594], [1.42, 1.408, 16.593], [5.076, 5.136, 23.611], [10.227, 10.068, 19.666], [10.317, 7.994, 21.606], [8.573, 7.951, 23.567], [9.495, 9.065, 14.212], [6.824, 2.74, 21.593], [8.609, 6.332, 19.96], [8.575, 1.33, 22.078], [6.902, 4.905, 19.617], [5.078, 6.579, 22.089], [6.827, 3.989, 23.18], [-0.022, 0.708, 18.078], [4.951, 1.024, 19.864], [9.549, 0.939, 12.668], [5.413, 7.55, 14.704], [3.326, 9.246, 23.184], [6.828, 5.466, 21.797], [1.577, 10.392, 23.606], [10.007, 4.782, 16.061], [5.075, 10.392, 23.607], [1.573, 7.951, 23.559], [8.578, 5.138, 23.613], [8.854, 2.103, 17.925], [3.562, 4.598, 19.716], [6.826, 9.245, 23.187], [0.322, 8.293, 18.71], [1.576, 6.58, 22.089], [6.827, 0.212, 21.792], [3.323, 7.99, 21.604], [5.406, 3.699, 19.091], [5.464, 1.275, 15.738], [6.866, 10.359, 16.312], [6.653, 4.933, 16.396], [9.018, 7.578, 18.482], [4.808, 6.287, 11.833], [3.495, 5.859, 18.197], [2.614, 3.852, 13.788], [7.219, 0.928, 13.865], [1.658, 6.813, 18.075], [3.182, 0.635, 17.724], [8.726, 3.803, 19.322], [1.108, 1.736, 14.53], [9.705, 9.495, 16.044], [6.509, 6.009, 14.995], [8.694, 0.619, 16.286], [2.112, 6.698, 11.872], [3.007, 8.323, 18.546], [3.226, 4.632, 15.489], [9.246, 6.302, 15.129], [8.872, 7.309, 13.541], [10.16, 5.92, 17.929], [10.078, 5.077, 19.654]]}, "run_times": ["melt and quench of 2 cells with the learned potential PET-MAD, 64 runs (166 atoms): 2,485 to 5,979 s each on 4 vCPUs (AMD EPYC, Intel Xeon).", "r²SCAN relaxation, 128 runs (166 atoms): 150 to 1,558 s each on 16 vCPUs (AMD EPYC, Intel Xeon).", "HSE06 single point, 4 runs (166 atoms): 434 to 637 s each on 16 vCPUs (AMD EPYC)."]}